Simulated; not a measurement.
{"formula": "Cu2CdGeS4", "space_group": "Pmn2_1", "property": "core-level shift in X-ray photoemission", "of": {"line": "Cd 3d", "reference": "cadmium, in space group 194"}, "method": {"name": "r²SCAN without spin–orbit coupling, with a core electron taken out of one atom in a supercell of 32 atoms, and the valence electrons relaxed (ΔSCF). Our own script subtracts the reference crystal's result", "program": "VASP 6.6.1, with our DFT code and pydefect 0.10.1 for a charged supercell's images", "known_error": "In our tests on 31 lines of mostly covalent crystals with a gap and no oxygen or halogen, it missed the measured shifts by 0.3 eV on average, usually too high, and by about 0.9 in diamond, AlN and ZnS, while in ionic oxides most shifts were about 1 eV too high."}, "notes": ["The hole leaves the supercell charged. The screening part includes a correction of +0.31 eV for its periodic images, with the electrons' permittivity of 7.4 to 8.1 that our DFT code gives in r²SCAN.", "Counted from the valence band's top, as the known error's measurements of such crystals are too, a shift tells as much of that top as of the atom's charge. Counted from the Fermi level, as most spectra are, the line would lie higher by up to that top's real distance from the conduction band. The top is r²SCAN's, whose error differs between kinds of state, so a small shift between two crystals with unlike tops may be the functional's.", "A positive shift is a higher binding energy than the reference's. The initial-state part is from the level's depth in the ground state, and the screening part is positive where the hole is screened less well than in the reference. Satellites, vibrations and surfaces are left out.", "The level's depth is from the crystal's own cell, and the screening part from two runs of the supercell with the same settings, with the hole and without. There the hole's atom is a species of its own, and the others may have softer PAW files.", "The reference was calculated at its measured structure.", "The remaining notes are on the crystal's structure and ground state.", "r²SCAN puts Cu's and Ag's filled d levels too high, so such a compound's gap is typically 0.6 to 1.1 eV too narrow, and can close."], "structure": {"cell": {"a": 7.698, "b": 6.536, "c": 6.293}, "sites": [["Cu", "4b", 0.2494, 0.172, 0], ["Cd", "2a", 0, 0.3423, 0.498], ["Ge", "2a", 0, 0.6776, 0.9958], ["S", "2a", 0, 0.3451, 0.9027], ["S", "2a", 0, 0.7047, 0.3523], ["S", "4b", 0.2304, 0.8449, 0.863]], "relaxed_in": "r²SCAN", "starting_structure": "a measured one from the Crystallography Open Database"}, "values": {"binding_energy_from_the_valence_band_top_eV": 405.26, "binding_energy_shift_eV": 0.06, "initial_state_part_eV": -0.88, "screening_part_eV": 0.94, "counted_from": "the valence band's top", "reference_counted_from": "the Fermi level"}, "ground_state": {"method": "r²SCAN", "program": "our DFT code", "energy_above_hull_meV_per_atom": 0, "magnetic_order": "none"}, "run_times": {"this_property": ["Our DFT code, r²SCAN DFPT permittivity and Born charges with their ground state (16 atoms, 96 k-points, 504-point k-mesh for the density and further k-points of its own for the field's response): 11 min on 16 vCPUs (Intel Xeon).", "pydefect, image-charge correction: 2 s on 4 vCPUs (AMD EPYC).", "Its runs, timed or not, include those on its reference."]}}